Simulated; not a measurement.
{"formula": "LaV(PO4)2", "space_group": "C2", "property": "relaxed structure and formation energy", "method": {"name": "r²SCAN+U (U = 1 eV on V)", "program": "dft", "known_error": "On oxides and halides with a U in our tests, it missed measured formation enthalpies by 0.03 eV per atom and volumes by 1% on average. Its competing phases and elements may have used any of our builds. Put on one zero, their energies agreed within 0.13 meV per atom in nine of ten, but about one magnetic run in fifty ended in another state."}, "notes": ["A learned potential took the relaxation's first steps, and DFT finished it. No distortion of lower symmetry was looked for, except any that an order of spins or orbitals brings, so the crystal may be unstable against one.", "The hull is built from a list of measured and predicted phases of these elements, in the same method. Most of those were relaxed by a learned potential and then loosely by DFT, which in a few left the potential's cell as it was.", "The energies of the metals with a U, and of O₂, F₂ and Cl₂, each have a shift that is fitted to measured formation enthalpies.", "A label such as O1 counts that element's sites, in the structure's order.", "Our list of phases has no other structure of this formula, so none was compared.", "Its gap is called direct or indirect in the zone of the magnetic cell, which is twice as large as the crystal's primitive cell and folds its bands.", "In our tests on oxides, the gap in r²SCAN with a U missed measured ones by 0.5 eV on average, and was about as often too wide as too narrow.", "r²SCAN+U can choose the wrong magnetic order, or give one to a crystal that really has none."], "caution": "Some of these results are doubtful; see the notes after them.", "structure": {"cell": {"a": 7.942, "b": 5.236, "c": 7.281, "beta": 93.92}, "sites": [["La", "2a", 0, 0, 0], ["V", "2b", 0, 0.9639, 0.5], ["P", "4c", 0.1313, 0.4598, 0.2787], ["O", "4c", 0.0088, 0.2313, 0.2969], ["O", "4c", 0.0345, 0.7161, 0.2805], ["O", "4c", 0.1997, 0.4249, 0.087], ["O", "4c", 0.2385, 0.9528, 0.5599]], "relaxed_in": "r²SCAN+U (U = 1 eV on V)", "before_relaxation": {"source": "a calculated one from the Alexandria database", "space_group": "C2", "cell": {"a": 8.078, "b": 5.286, "c": 7.342, "beta": 93.21}, "sites": [["La", "2a", 0, 0, 0], ["V", "2b", 0, 0.9589, 0.5], ["P", "4c", 0.1354, 0.4555, 0.2758], ["O", "4c", 0.0131, 0.2277, 0.2951], ["O", "4c", 0.0396, 0.712, 0.2773], ["O", "4c", 0.2047, 0.4178, 0.0846], ["O", "4c", 0.237, 0.9487, 0.5634]]}}, "values": {"formation_energy_eV_per_atom": -2.963, "energy_above_hull_meV_per_atom": 22, "band_gap_eV": 1.73, "gap_is_direct": true, "least_direct_gap_eV": 1.73, "density_g_per_cm3": 4.18, "volume_Å3_per_atom": 12.59, "magnetic_order": "antiferromagnetic", "kind_of_order_is_decided_in_this_method": true, "net_moment_μB_per_formula_unit": 0.0, "dimensions_of_bonding": 3, "is_polar": true, "nearest_neighbours_Å": {"P–O": 1.51, "V–O": 1.92, "La–O": 2.47}, "neighbours": {"La": "8 O at 2.47 to 2.78 Å [2 more O at 3.44 Å]", "V": "6 O (2 at 1.92, 2 at 2.04 and 2 at 2.09 Å) [VO₆ octahedron, angles 82 to 103°]", "P": "4 O (1 at 1.51, 1 at 1.54 and 2 at 1.55 Å)", "O1 and O2": "1 P at 1.55 Å, 1 V at 2.04 to 2.09 Å (P–O–V 129 to 130°) and 1 La at 2.47 to 2.53 Å", "O3": "1 P at 1.54 Å and 2 La at 2.54 and 2.78 Å", "O4": "1 P at 1.51 Å and 1 V at 1.92 Å (P–O–V 142°)"}, "shortest_distances_of_other_pairs_Å": {"La–V": 3.65}, "lowest_mixture_of_other_formulas": [{"formula": "LaPO4", "space_group": "P2_1/c", "share_of_atoms": 0.5, "formation_energy_eV_per_atom": -3.397, "structure_is_from": "the Materials Project"}, {"formula": "VPO4", "space_group": "Cmcm", "share_of_atoms": 0.5, "formation_energy_eV_per_atom": -2.574, "structure_is_from": "the Materials Project"}], "energy_above_that_mixture_meV_per_atom": 22}, "notes_on_the_results": {"notes": ["Through its 8 O, La shares edges with 2 V and 2 P, and corners with 4 La and 4 P. Through its 6 O, V shares edges with 2 La, and corners with 6 P. Through its 4 O, P shares an edge with 1 La, and corners with 2 La and 3 V.", "The formation energy is relative to double hcp La, V's fitted energy, black P (measured enthalpies usually start from red P or else from white P, which lies higher) and O₂'s fitted energy.", "Occupations of the d shells' natural orbitals, out of 1 for each spin, with U = 1 eV on V: V, majority 0.99 × 2, 0.24, 0.20, 0.15 and minority 0.21, 0.17, 0.10, 0.07, 0.05.", "The electrons with a U may settle in several states, and this is the lowest that a search found in this cell."]}, "run_times": {"relaxation_and_ground_state": ["The learned potential PET-OMat, first guess at the structure, which DFT may not use (12 atoms): 10 s on 4 vCPUs (Intel Xeon).", "r²SCAN+U single point, 9 runs: from 10 s (12 atoms, 64 k-points, light settings) to 20 s (24 atoms, 32 k-points, spin-polarised, light settings) on 4 vCPUs (AMD EPYC), summing to 2.4 min.", "r²SCAN+U single point, 8 runs (spin-polarised): from 8 s (24 atoms, 36 k-points, light settings) to 64 s (24 atoms, 144 k-points) on 16 vCPUs (AMD EPYC), summing to 2.6 min.", "r²SCAN+U search for the lowest filling of the orbitals, 2 runs (spin-polarised, light settings): 23 s (24 atoms, 12 k-points) and 41 s (12 atoms, 18 k-points) on 4 vCPUs (AMD EPYC).", "r²SCAN+U relaxation (12 atoms, 64 k-points, spin-polarised, 7 steps): 13 s on 16 vCPUs (AMD EPYC).", "r²SCAN+U single point with band energies, 2 runs (24 atoms, 144 k-points, spin-polarised): 67 s (bands at 45 k-points) and 3.5 min (bands at 148 k-points) on 16 vCPUs.", "Together these used 2.2 vCPU-hours."]}}